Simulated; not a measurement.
{"formula": "CaCu3O4", "space_group": "Pm-3n", "property": "phonon spectrum", "method": {"name": "harmonic phonons by finite displacements in r²SCAN", "program": "The DFT code for the forces and phonopy 4.13 for the interpolation, with our own scripts for the force constants and sums", "known_error": "In our tests of r²SCAN on magnetic insulators, mostly with a U, the highest optical frequency at Γ, without any longitudinal shift, was typically 1% from the measured one and at worst 35% (17 crystals), and the entropy, which lacks the spins' part, up to 22% too low (4)."}, "notes": ["The force constants are from frozen waves at 6 distinct wavevectors, on a superlattice that is at least 11 Å across.", "The k-mesh stands for a supercell 44 Å across, and not the 48 or more that we aim at in a metal, to keep within our limits on one calculation's memory and time.", "Its magnetic state has less symmetry than its space group, as has any distortion that comes with it, which can split modes, and where it makes two kinds of one named point, the softer is listed.", "The sums over the modes are given whether or not the crystal survives to each temperature, and leave out anharmonicity, thermal expansion and the spins' part.", "An instability between the calculated wavevectors could be missed, as could a weak one to a uniform strain.", "The Debye temperature is that of a Debye spectrum with the same mean frequency, and can lie far from the usual one, which rests on the sound waves.", "The dispersion's lines are in the reciprocal axes of the conventional cell, and run from Γ up to the wave that doubles the primitive cell. A point with * is interpolated, which is least sure for the lowest branches, and can make a real mode imaginary. The moments make some equivalent directions unlike. Each line is only one of those, and its indices don't say which. Without the LO–TO splitting, its longitudinal modes may be too low at ζ = 0, and any interpolated point is less sure.", "The remaining notes are on the crystal's structure and ground state.", "r²SCAN can choose the wrong magnetic order, or give one to a crystal that really has none."], "caution": "Some of these results are doubtful; see the notes after them.", "values": {"has_imaginary_modes": false, "highest_frequency_cm-1": 554, "optical_frequencies_at_gamma_cm-1": [153, 153, 156, 160, 169, 169, 172, 181, 182, 191, 191, 194, 212, 212, 212, 245, 245, 246, 280, 317, 318, 318, 319, 328, 356, 356, 360, 398, 406, 406, 410, 411, 411, 497, 497, 502, 502, 503, 503, 510, 510, 518, 518, 541, 541], "frequencies_at_zone_boundary_cm-1": {"X": [82, 83, 100, 101, 152, 154, 168, 169, 172, 174, 181, 182, 184, 185, 225, 226, 227, 228, 250, 250, 276, 276, 301, 302, 315, 316, 372, 378, 384, 386, 390, 393, 417, 421, 422, 436, 465, 473, 474, 479, 499, 501, 504, 509, 511, 513, 547, 551], "M": [106, 125, 127, 133, 135, 147, 148, 156, 166, 172, 187, 188, 198, 198, 209, 234, 246, 246, 250, 268, 272, 276, 289, 289, 347, 358, 359, 377, 408, 410, 410, 411, 416, 424, 426, 439, 456, 457, 460, 462, 480, 487, 498, 500, 502, 522, 524, 536], "R": [147, 147, 150, 150, 150, 150, 178, 178, 180, 180, 191, 191, 191, 191, 192, 192, 261, 261, 263, 263, 267, 267, 269, 269, 394, 394, 394, 394, 396, 396, 435, 435, 439, 439, 445, 445, 448, 448, 465, 465, 467, 467, 482, 482, 486, 486, 496, 496]}, "dispersion_cm-1": {"(ζ, 0, 0)": {"ζ = 0": [0, 0, 0, 153, 153, 156, 160, 169, 169, 172, 181, 182, 191, 191, 194, 212, 212, 212, 245, 245, 246, 280, 317, 318, 318, 319, 328, 356, 356, 360, 398, 406, 406, 410, 411, 411, 497, 497, 502, 502, 503, 503, 509, 510, 518, 518, 541, 541], "ζ = 1/4*": [44, 44, 108, 136, 136, 157, 161, 171, 171, 174, 177, 187, 187, 187, 190, 221, 221, 223, 248, 260, 260, 290, 298, 313, 315, 315, 348, 363, 366, 366, 394, 405, 405, 413, 413, 435, 479, 486, 486, 497, 504, 504, 509, 515, 515, 517, 540, 551], "ζ = 1/2": [82, 82, 100, 100, 154, 154, 169, 169, 176, 176, 178, 178, 185, 185, 224, 224, 229, 229, 251, 251, 276, 276, 304, 304, 314, 314, 371, 371, 384, 384, 391, 391, 421, 421, 426, 426, 465, 465, 474, 474, 505, 505, 514, 514, 514, 514, 551, 551]}, "(ζ, ζ, 0)": {"ζ = 0": [0, 0, 0, 153, 153, 156, 160, 169, 169, 172, 181, 182, 191, 191, 194, 212, 212, 212, 245, 245, 246, 280, 317, 318, 318, 319, 328, 356, 356, 360, 398, 406, 406, 410, 411, 411, 497, 497, 502, 502, 503, 503, 509, 510, 518, 518, 541, 541], "ζ = 1/4*": [61, 94, 128, 136, 147, 148, 155, 160, 167, 170, 177, 182, 186, 189, 198, 222, 226, 237, 246, 268, 271, 288, 302, 307, 311, 334, 347, 366, 374, 377, 396, 403, 412, 414, 423, 437, 476, 478, 485, 489, 490, 498, 504, 507, 514, 515, 541, 544], "ζ = 1/2": [106, 125, 127, 133, 135, 147, 148, 156, 166, 172, 187, 188, 198, 198, 209, 234, 246, 246, 250, 268, 272, 276, 289, 289, 347, 358, 359, 377, 408, 410, 410, 411, 416, 424, 426, 439, 456, 457, 460, 462, 480, 487, 498, 500, 502, 522, 524, 536]}, "(ζ, ζ, ζ)": {"ζ = 0": [0, 0, 0, 153, 153, 156, 160, 169, 169, 172, 181, 182, 191, 191, 194, 212, 212, 212, 245, 245, 246, 280, 317, 318, 318, 319, 328, 356, 356, 360, 398, 406, 406, 410, 411, 411, 497, 497, 502, 502, 503, 503, 509, 510, 518, 518, 541, 541], "ζ = 1/4*": [102, 104, 141, 147, 148, 151, 157, 160, 162, 176, 177, 177, 182, 183, 202, 219, 223, 240, 258, 262, 284, 286, 297, 297, 325, 351, 356, 367, 379, 385, 403, 408, 415, 417, 426, 437, 472, 481, 482, 483, 485, 490, 498, 503, 505, 510, 534, 537], "ζ = 1/2": [147, 147, 150, 150, 150, 150, 178, 178, 180, 180, 191, 191, 191, 191, 192, 192, 261, 261, 263, 263, 267, 267, 269, 269, 394, 394, 394, 394, 396, 396, 435, 435, 439, 439, 445, 445, 448, 448, 465, 465, 467, 467, 482, 482, 486, 486, 496, 496]}}, "density_of_states": {"bin_width_cm-1": 40, "percent_of_modes": [0, 1, 3, 10, 15, 7, 8, 7, 3, 9, 9, 9, 14, 4]}, "mean_frequency_cm-1": 320, "mean_frequency_by_element_cm-1": {"Ca": 247, "Cu": 215, "O": 417}, "debye_temperature_of_the_mean_frequency_K": 614, "widest_gap_cm-1": 0, "zero_point_energy_meV_per_atom": 59.6, "vibrational_free_energy_meV_per_atom": {"50 K": 59, "100 K": 58, "200 K": 50, "298 K": 34, "600 K": -54, "1000 K": -227}, "vibrational_entropy_J_per_K_mol_atoms": {"50 K": 0.7, "100 K": 3.9, "200 K": 12.2, "298 K": 19.5, "600 K": 35.0, "1000 K": 47.3}, "isochoric_heat_capacity_J_per_K_mol_atoms": {"50 K": 2.1, "100 K": 7.8, "200 K": 16.2, "298 K": 20.1, "600 K": 23.6, "1000 K": 24.4}, "isochoric_specific_heat_at_298_K_J_per_g_K": 0.546, "mean_on_site_force_constant_N_per_m": {"Ca": 155, "Cu": 210, "O": 174}, "rms_displacement_along_one_axis_at_298_K_Å": {"Ca": 0.068, "Cu": 0.067, "O": 0.074}, "rms_displacement_along_one_axis_at_0_K_Å": {"Ca": 0.043, "Cu": 0.038, "O": 0.054}}, "structure": {"cell": {"a": 5.544}, "sites": [["Ca", "2a", 0, 0, 0], ["Cu", "6c", 0.25, 0, 0.5], ["O", "8e", 0.25, 0.25, 0.25]], "relaxed_in": "r²SCAN", "starting_structure": "a calculated one from the Materials Project"}, "ground_state": {"method": "r²SCAN", "program": "dft", "energy_above_hull_meV_per_atom": 0, "magnetic_order": "antiferromagnetic"}, "notes_on_the_results": {"notes": ["With so small a gap the electrons are smeared by 0.15 eV, as a metal's are, which can put some of them across it.", "The band gap in r²SCAN is too small for Born charges, so the LO–TO splitting is left out near Γ, and the top of each band of modes may be too low. So may the highest frequency, and any gap between the bands may be too wide or not be real.", "The zone's boundary is listed only where a wave doubles the cell. The softest mode there has 64% of its kinetic energy on Cu and 26% on O, and moves the atoms mostly across the wavevector. Cu moves furthest.", "The spectrum has no gap wider than 6 cm⁻¹.", "The forces are those of its calculated antiferromagnetic order at 0 K.", "The remaining notes are on the crystal's structure and ground state.", "In its magnetic order, a distortion strains the crystal by up to 0.2% and shifts atoms by up to 0.03 Å, which is averaged out in the structure that is given.", "Without a U, the gap in r²SCAN of a compound with moments on an open d shell can be several times too narrow."]}, "run_times": {"this_property": ["r²SCAN single point, 66 runs (spin-polarised): from 24 s (32 atoms, 192 k-points) to 3.6 min (64 atoms, 96 k-points) on 16 vCPUs (AMD EPYC), summing to 2.6 h.", "phonopy, phonon spectrum and thermal properties from given force constants (16 atoms): 3 s on 4 vCPUs (Intel Xeon).", "phonopy, phonon density of states from given force constants (16 atoms): 2 s on 4 vCPUs (Intel Xeon).", "phonopy, phonon dispersion from given force constants (16 atoms): 1 s on 4 vCPUs (Intel Xeon).", "Together these used 41 vCPU-hours."]}}